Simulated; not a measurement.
{"formula": "BaAg2SiSeS3", "space_group": "Cm", "property": "refractive index and optical absorption", "method": {"name": "r²SCAN by independent particles, moved to HSE06's gap, without excitons, local fields, phonons or spin–orbit coupling", "program": "dft", "known_error": "In our tests on 54 crystals with direct gaps over 1.2 eV, it missed the refractive index measured below the gap by 3% on average, while Abbe numbers were about a quarter too high, and absorption near the edge was often only half the measured."}, "notes": ["The onsets share the error of HSE06's gap. In our tests on 80 compounds of Cu or Ag, HSE06 missed the measured gap by 0.35 eV on average, and was usually too narrow.", "Coordinates of k are in the reciprocal axes of the conventional cell.", "The remaining notes are on the crystal's structure and ground state.", "r²SCAN puts Cu's and Ag's filled d levels too high, so such a compound's gap is typically 0.6 to 1.1 eV too narrow, and can close."], "structure": {"cell": {"a": 8.16, "b": 9.604, "c": 6.309, "beta": 129.42}, "sites": [["Ag", "4b", 0, 0.2435, 0], ["Ba", "2a", 0.4983, 0, 0.4867], ["Si", "2a", 0.0175, 0, 0.5126], ["Se", "2a", 0.6711, 0, 0.1231], ["S", "2a", 0.0391, 0, 0.8673], ["S", "4b", 0.16, 0.1837, 0.5062]], "relaxed_in": "r²SCAN", "starting_structure": "a calculated one from the Open Quantum Materials Database"}, "values": {"refractive_index_at_long_wavelengths": 2.39, "electronic_permittivity": 5.74, "refractive_index_at_589_nm": 2.53, "refractive_index_at_589_nm_by_polarisation": {"at 5° from a": 2.41, "along b": 2.59, "nearly perpendicular to the ab plane": 2.6}, "birefringence_at_long_wavelengths": 0.161, "birefringence_at_589_nm": 0.193, "abbe_number": null, "onset_of_direct_absorption_at_1_per_μm_eV": 3.03, "onset_above_band_gap_eV": 1.22, "onset_of_direct_absorption_at_10_per_μm_eV": 3.52, "direct_absorption_at_589_nm_per_μm": 0, "efficiency_of_an_ideal_solar_cell_0.5_μm_thick_by_direct_absorption_percent": 2.6}, "ground_state": {"method": "r²SCAN", "program": "dft", "energy_above_hull_meV_per_atom": 7, "magnetic_order": "none"}, "notes_on_the_results": {"notes": ["Every transition is moved up by 0.57 eV, which makes the least direct gap 2.43 eV, as in HSE06. The band gap in HSE06 is 1.82 eV, and without phonons nothing is absorbed between the two.", "The transition across r²SCAN's least direct gap, at the zone-boundary point k = (1, 0, −0.5), is forbidden or nearly so: its Kane energy 2|p|²/m is under 0.01 eV. The first transition at that point whose mean Kane energy is 1 eV or more lies 1.50 eV higher.", "Direct absorption that is under 1 per μm, but can still matter in a thick piece, begins at the least direct gap of 2.43 eV.", "Some polarisation reaches 1 per μm at 2.93 eV, and at 3.17 eV all of them do, a spread of 0.24 eV. The first polarisation lies at 7° from a and the last at 27° from c, 85° apart.", "Up to 9 eV, the mean ε₂, smoothed by 0.1 eV, has a peak of 7.9 at 6.3 eV.", "The mean index rises by 0.1234 from 656 to 486 nm, for an Abbe number of 12.4, which doesn't count, since the crystal absorbs at or near those wavelengths.", "Sunlight (AM1.5G) offers 19.2 mA/cm² above the band gap of 1.82 eV, of which a film 500 nm thick on a mirror, with no reflection at its front, absorbs 2.0 by direct transitions. With only the radiative loss of a perfect absorber with that gap, a film's efficiency would be 2.6%. With so indirect a gap a real film also absorbs with a phonon's help, as silicon does, and could be far more efficient."]}, "run_times": {"this_property": ["HSE06 single point with band energies (8 atoms, 90 k-points, bands at 2 k-points): 29 s on 16 vCPUs (AMD EPYC).", "r²SCAN single point with independent-particle optics (8 atoms, 90 k-points, 84 bands, k·p interpolation between the k-points): 60 s on 4 vCPUs (AMD EPYC).", "r²SCAN single point with independent-particle optics (8 atoms, 90 k-points, 1 k-point for the optics, 20 empty bands): 25 s on 4 vCPUs (AMD EPYC).", "Together these used 13 vCPU-minutes."]}}